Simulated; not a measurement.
{"formula": "Ca8P5Se", "space_group": "I-4", "property": "orbital make-up of the electronic states", "method": {"name": "r²SCAN, with Löwdin's projections of the states", "program": "our DFT code", "known_error": "In our tests on 61 crystals, our DFT code and VASP agreed within 0.05 eV on a centre and 1 point on a share nine times in ten, but another choice of orbitals often changes a share by 10 to 60% of itself, and typically moves a centre by 0.1 eV, or by 0.3 for an early metal's d and 0.7 for a metal's p."}, "notes": ["Our DFT code projects the states on free atoms' orbitals, made orthogonal by Löwdin's method, and our own script averages over energy, so counts and shares are approximate.", "A shell's centre is the mean energy of the middle 80% of its filled states, over all its element's atoms, and its marks are the means around their 10% and 90% points. Its count includes its share of the bonds, so a formally empty shell has one too.", "Energies are from the Fermi level, and states are counted down to −17 eV. A shell may have gaps between its marks, so its centre is a mean and needn't be a level. Weight in a distant band can pull a mark far out, and the centre too.", "Densities of states are of both spins, and are converged to about 5%, except beside narrow peaks and in dips. Those at the Fermi level are averaged over about 0.1 eV, so beside a steep edge they take in its tail.", "The rest of the states lies in shells that aren't named, such as most elements' outer s, or in no orbital, as between the atoms. Most metals' empty p shells aren't projected on, so their neighbours' counts and shares take in part of that weight.", "The empty d shell of Ca is projected on for the shares, and not for the counts.", "The d shell of Ca is wide enough to take in part of the neighbours' states, so its weight at the Fermi level can be too high.", "These states are calculated without spin–orbit coupling, which would split Se 4p."], "values": {"filled_shells": {"P 3p": {"electrons_per_atom": 4.9, "centre_eV": -1.08, "lower_mark_eV": -2.3, "upper_mark_eV": -0.2}, "Se 4p": {"electrons_per_atom": 5.4, "centre_eV": -2.73, "lower_mark_eV": -3.2, "upper_mark_eV": -1.2}}, "states_at_the_fermi_level_per_eV_per_atom": 0.48, "mean_states_per_eV_per_atom_in_ranges_from_the_fermi_level": {"−1.5 to 0 eV": 0.98, "−0.3 to 0 eV": 0.77, "0 to 0.3 eV": 0.22, "0 to 1.5 eV": 0.048}, "shares_at_the_fermi_level_percent": {"P 3p": 75, "Ca 3d": 21, "Se 4p": 2, "the rest": 3}, "states_at_the_fermi_level_per_eV_per_atom_of_its_element": {"Ca 3d": 0.17, "P 3p": 1.01, "Se 4p": 0.12}}, "structure": {"cell": {"a": 8.742, "c": 8.737}, "sites": [["Ca", "8g", 0.0693, 0.1763, 0.3065], ["Ca", "8g", 0.0701, 0.3162, 0.9383], ["P", "2a", 0, 0, 0], ["P", "8g", 0.1279, 0.2504, 0.6223], ["Se", "2c", 0, 0.5, 0.25]], "relaxed_in": "r²SCAN", "starting_structure": "a calculated one from the Alexandria database"}, "ground_state": {"method": "r²SCAN", "program": "our DFT code", "energy_above_hull_meV_per_atom": 32, "magnetic_order": "none"}, "notes_on_the_results": {"notes": ["Within 1.5 eV of the Fermi level the density of states, per eV and atom and averaged over about 0.1 eV, is highest (1.20) at −0.55 eV. It stays above half of that from −2.12 to −0.03 eV, which reaches beyond those 1.5 eV. Within 1.5 eV of the Fermi level it is lowest (0.000) at +1.45 eV.", "The remaining notes are on the crystal's structure and ground state.", "The ground state's Fermi level lies about 0.4 eV below a gap of about 2.1 eV, with 1 hole between them for every 14 atoms."]}, "run_times": {"this_property": ["Our DFT code, r²SCAN single point with density of states, 2 runs (14 atoms, 6×6×6 k-mesh, 11×11×11 k-mesh for the density of states): 58 to 79 s each on 16 vCPUs (AMD EPYC).", "Of these, the runs added for the analysis of the shells (methods run: r²SCAN) used 21 vCPU-minutes.", "Of these, the runs added for the analysis of the Fermi level (methods run: r²SCAN) used 15 vCPU-minutes.", "A calculation may also rest on runs that weren't added for it."]}}